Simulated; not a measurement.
{"formula": "NaBiO3", "space_group": "R-3", "property": "refractive index and optical absorption", "method": {"name": "r²SCAN by independent particles, moved to HSE06's gap, without excitons, local fields, phonons or spin–orbit coupling", "program": "dft", "known_error": "In our tests on 54 crystals with direct gaps over 1.2 eV, it missed the refractive index measured below the gap by 3% on average, while Abbe numbers were about a quarter too high, and absorption near the edge was often only half the measured."}, "notes": ["If p, d or f levels of Bi form a band edge, spin–orbit coupling mixes them, which can brighten a weak or forbidden transition, though not one that parity forbids, and can shrink the spread between polarisations.", "The onsets share the error of HSE06's gap. In our tests on 150 semiconductors to which it gave 1 to 4 eV, HSE06 missed the measured gap by 0.3 eV on average, and was up to about 1 eV too narrow in ionic ones.", "The remaining notes are on the crystal's structure and ground state.", "The gap in r²SCAN is typically 20 to 30% too narrow, by our tests."], "values": {"refractive_index_at_long_wavelengths": 2.01, "electronic_permittivity": 4.05, "refractive_index_at_589_nm": 2.12, "refractive_index_at_589_nm_by_polarisation": {"across c": 2.15, "along c": 2.04}, "birefringence_at_long_wavelengths": 0.095, "birefringence_at_589_nm": 0.109, "abbe_number": null, "onset_of_direct_absorption_at_1_per_μm_eV": 2.86, "onset_above_band_gap_eV": 0.22, "onset_of_direct_absorption_at_10_per_μm_eV": 3.32, "direct_absorption_at_589_nm_per_μm": 0, "efficiency_of_an_ideal_solar_cell_0.5_μm_thick_by_direct_absorption_percent": 5.9}, "structure": {"cell": {"a": 5.586, "c": 15.893}, "sites": [["Na", "6c", 0, 0, 0.1388], ["Bi", "6c", 0, 0, 0.3433], ["O", "18f", 0.0169, 0.3869, 0.9254]], "relaxed_in": "r²SCAN", "starting_structure": "a measured one from the Crystallography Open Database"}, "measured": ["The measured optical gap is 2.6 eV, at an unstated temperature, taken here to be of the form with space group R-3 (quoted by Zhou and Zhao, 2016).", "A measured optical gap includes the effect of vibrations, which usually narrow it, by as much as 1 eV in the widest gaps. The exciton's binding lowers it too, and only some calculations include that. It can lie above a calculated one where the gap is indirect or forbidden, or where it is read from a Tauc plot, which depends on the kind of transition that is assumed."], "ground_state": {"method": "r²SCAN", "program": "dft", "energy_above_hull_meV_per_atom": 0, "magnetic_order": "none"}, "notes_on_the_results": {"notes": ["Every transition is moved up by 0.88 eV, which makes the least direct gap 2.73 eV, as in HSE06. The band gap in HSE06 is 2.65 eV, and without phonons nothing is absorbed between the two.", "The transition across r²SCAN's least direct gap, at Γ, is forbidden or nearly so: its Kane energy 2|p|²/m is under 0.01 eV. The first transition at that point whose mean Kane energy is 1 eV or more lies 0.25 eV higher.", "Some polarisation reaches 1 per μm at 2.83 eV, and at 2.98 eV all of them do, a spread of 0.15 eV. By axis, it is first reached at 2.83 eV across c and 2.98 eV along c.", "Up to 10 eV, the mean ε₂, smoothed, has peaks of 3.4 at 4.3 eV, 2.5 at 6.3 eV, 3.0 at 7.6 eV and 5.3 at 8.7 eV.", "The mean index rises by 0.1074 from 656 to 486 nm, for an Abbe number of 10.4, which doesn't count, since the crystal absorbs at or near those wavelengths.", "Sunlight (AM1.5G) offers 4.5 mA/cm² above the band gap of 2.65 eV, of which a film 500 nm thick on a mirror, with no reflection at its front, absorbs 2.7 by direct transitions. With only the radiative loss of a perfect absorber with that gap, a film's efficiency would be 5.9%."]}, "run_times": {"this_property": ["HSE06 single point with band energies (10 atoms, 4×4×4 k-mesh, bands at 2 k-points): 9 s on 16 vCPUs (AMD EPYC).", "r²SCAN single point with independent-particle optics, 2 runs (10 atoms, 5×5×5 k-mesh): 7 s (1 k-point for the optics, 15 empty bands) and 6.7 min (31 empty bands) on 4 vCPUs (Intel Xeon).", "Together these used 30 vCPU-minutes."]}}